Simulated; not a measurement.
{"formula": "NaSrFeF6", "space_group": "P2_12_12_1", "property": "phonon spectrum", "method": {"name": "harmonic phonons by finite displacements in r²SCAN+U", "program": "The DFT code for the forces and phonopy 4.13 for the interpolation, with our own scripts for the force constants and sums", "known_error": "In our tests of r²SCAN on magnetic insulators, mostly with a U, the highest optical frequency at Γ, without any longitudinal shift, was typically 1% from the measured one and at worst 35% (17 crystals), and the entropy, which lacks the spins' part, up to 22% too low (4)."}, "notes": ["The force constants are from frozen waves at 8 distinct wavevectors, on a superlattice that is at least 10 Å across.", "The LO–TO splitting is from Born charges and ε∞ found by perturbation theory with PBEsol+U, on the crystal as relaxed in PBEsol+U, with a U of 3.5 eV on Fe, so the longitudinal modes and the highest frequency are less sure than the rest.", "The optical frequencies at Γ are without the shift of the longitudinal modes.", "The sums over the modes are given whether or not the crystal survives to each temperature, and leave out anharmonicity, thermal expansion and the spins' part.", "An instability between the calculated wavevectors could be missed, as could a weak one to a uniform strain.", "The Debye temperature is that of a Debye spectrum with the same mean frequency, and can lie far from the usual one, which rests on the sound waves.", "The dispersion's lines are in the reciprocal axes of the conventional cell, and run from Γ up to the wave that doubles the primitive cell. A point with * is interpolated, which is least sure for the lowest branches, and can make a real mode imaginary. At ζ = 0 the longitudinal modes have their shift for that direction. Only the lowest and the highest modes are listed, and … stands for the rest.", "Wavevectors q are in the reciprocal axes of the conventional cell.", "The remaining notes are on the crystal's structure and ground state.", "In our tests on five chlorides and bromides, the gap in r²SCAN with a U was up to 1.5 eV too narrow. We have tested no fluoride, whose gap may be several eV too narrow.", "r²SCAN+U can choose the wrong magnetic order, or give one to a crystal that really has none."], "caution": "The crystal's structure or ground state is in some doubt; see the notes after the results.", "values": {"has_imaginary_modes": false, "highest_frequency_cm-1": 569, "optical_frequencies_at_gamma_cm-1": [39, 46, 47, 56, 67, 70, 73, 73, 77, 86, 86, 88, 99, 100, 108, 110, 114, 120, 121, 121, 123, 124, 124, 131, 137, 141, 149, 157, 158, 159, 163, 172, 176, 176, 179, 181, 183, 186, 188, 192, 194, 197, 202, 204, 206, 211, 212, 213, 215, 223, 230, 233, 233, 242, 246, 247, 249, 249, 254, 255, 257, 268, 268, 272, 278, 284, 285, 289, 290, 313, 315, 320, 326, 327, 332, 335, 339, 342, 351, 352, 358, 376, 377, 378, 379, 384, 390, 394, 394, 450, 453, 455, 456, 461, 468, 474, 477, 491, 516, 525, 527, 530, 533, 534, 536], "highest_longitudinal_frequency_at_gamma_cm-1": 569, "frequencies_at_zone_boundary_cm-1": {"q = (0, 1/2, 0)": [21, 21, 33, 33, 51, 51, 70, 70, 72, 72, 88, 88, 90, 90, 92, 92, 100, 100, 110, 110, 116, 116, 121, 121, 125, 125, 139, 139, 145, 145, 152, 152, 163, 163, 167, 167, 171, 171, 180, 180, 193, 193, 197, 197, 202, 202, 209, 209, 213, 213, 216, 216, 219, 219, 232, 232, 247, 247, 249, 249, 254, 254, 260, 260, 269, 269, 278, 278, 285, 285, 290, 290, 318, 318, 320, 320, 335, 335, 338, 338, 346, 346, 362, 362, 380, 380, 382, 382, 387, 387, 395, 395, 452, 452, 453, 453, 470, 470, 472, 472, 524, 524, 530, 530, 536, 536, 542, 542], "q = (0, 1/2, 1/2)": [32, 32, 39, 39, 51, 51, 58, 58, 86, 86, 88, 88, 88, 88, 93, 93, 103, 103, 107, 107, 114, 114, 121, 121, 125, 125, 129, 129, 147, 147, 151, 151, 162, 162, 170, 170, 173, 173, 173, 173, 193, 193, 198, 198, 201, 201, 204, 204, 215, 215, 217, 217, 234, 234, 235, 235, 240, 240, 249, 249, 250, 250, 257, 257, 274, 274, 275, 275, 285, 285, 291, 291, 317, 317, 318, 318, 338, 338, 339, 339, 344, 344, 362, 362, 381, 381, 381, 381, 389, 389, 389, 389, 453, 453, 455, 455, 474, 474, 474, 474, 524, 524, 529, 529, 536, 536, 540, 540], "q = (0, 0, 1/2)": [33, 33, 39, 39, 49, 49, 62, 62, 64, 64, 71, 71, 85, 85, 96, 96, 103, 103, 116, 116, 118, 118, 119, 119, 127, 127, 135, 135, 147, 147, 156, 156, 162, 162, 172, 172, 179, 179, 186, 186, 189, 189, 193, 193, 204, 204, 206, 206, 212, 212, 217, 217, 230, 230, 234, 234, 236, 236, 249, 249, 254, 254, 257, 257, 268, 268, 277, 277, 287, 287, 294, 294, 313, 313, 324, 324, 328, 328, 342, 342, 346, 346, 362, 362, 378, 378, 381, 381, 388, 388, 392, 392, 450, 450, 460, 460, 464, 464, 495, 495, 514, 514, 528, 528, 530, 530, 545, 545], "q = (1/2, 0, 0)": [33, 33, 68, 68, 72, 72, 76, 76, 80, 80, 84, 84, 88, 88, 94, 94, 100, 100, 102, 102, 117, 117, 123, 123, 129, 129, 136, 136, 140, 140, 145, 145, 154, 154, 160, 160, 174, 174, 182, 182, 185, 185, 187, 187, 195, 195, 199, 199, 205, 205, 221, 221, 234, 234, 235, 235, 245, 245, 250, 250, 252, 252, 259, 259, 276, 276, 280, 280, 294, 294, 301, 301, 309, 309, 327, 327, 329, 329, 334, 334, 340, 340, 359, 359, 380, 380, 387, 387, 394, 394, 405, 405, 460, 460, 468, 468, 472, 472, 478, 478, 485, 485, 511, 511, 530, 530, 552, 552], "q = (1/2, 0, 1/2)": [39, 39, 66, 66, 68, 68, 75, 75, 77, 77, 84, 84, 85, 85, 99, 99, 100, 100, 115, 115, 116, 116, 120, 120, 126, 126, 133, 133, 139, 139, 144, 144, 150, 150, 165, 165, 177, 177, 181, 181, 183, 183, 186, 186, 193, 193, 201, 201, 212, 212, 214, 214, 231, 231, 239, 239, 245, 245, 247, 247, 255, 255, 260, 260, 275, 275, 281, 281, 296, 296, 298, 298, 311, 311, 326, 326, 329, 329, 335, 335, 341, 341, 359, 359, 382, 382, 388, 388, 393, 393, 405, 405, 459, 459, 464, 464, 470, 470, 475, 475, 491, 491, 510, 510, 530, 530, 552, 552], "q = (1/2, 1/2, 1/2)": [50, 50, 50, 50, 71, 71, 71, 71, 81, 81, 81, 81, 96, 96, 96, 96, 108, 108, 108, 108, 116, 116, 116, 116, 122, 122, 122, 122, 148, 148, 148, 148, 159, 159, 159, 159, 178, 178, 178, 178, 186, 186, 186, 186, 199, 199, 199, 199, 213, 213, 213, 213, 233, 233, 233, 233, 247, 247, 247, 247, 258, 258, 258, 258, 277, 277, 277, 277, 296, 296, 296, 296, 315, 315, 315, 315, 335, 335, 335, 335, 351, 351, 351, 351, 382, 382, 382, 382, 400, 400, 400, 400, 464, 464, 464, 464, 471, 471, 471, 471, 505, 505, 505, 505, 537, 537, 537, 537], "q = (1/2, 1/2, 0)": [53, 53, 56, 56, 68, 68, 76, 76, 76, 76, 82, 82, 88, 88, 95, 95, 103, 103, 109, 109, 112, 112, 117, 117, 129, 129, 130, 130, 141, 141, 143, 143, 154, 154, 166, 166, 178, 178, 181, 181, 185, 185, 191, 191, 199, 199, 200, 200, 206, 206, 214, 214, 236, 236, 240, 240, 245, 245, 247, 247, 254, 254, 257, 257, 276, 276, 278, 278, 294, 294, 299, 299, 314, 314, 314, 314, 332, 332, 340, 340, 350, 350, 350, 350, 379, 379, 388, 388, 397, 397, 397, 397, 461, 461, 464, 464, 475, 475, 484, 484, 491, 491, 510, 510, 533, 533, 539, 539]}, "dispersion_cm-1": {"(ζ, 0, 0)": {"ζ = 0": [0, 0, 0, 39, 46, 47, 56, 70, 71, 73, 77, 81, 86, 86, 87, 99, 102, "…", 527, 530, 533, 536, 569], "ζ = 1/4*": [28, 37, 41, 59, 61, 62, 68, 69, 74, 76, 80, 83, 87, 88, 91, "…", 518, 529, 529, 541, 564], "ζ = 1/2": [33, 33, 68, 68, 72, 72, 76, 76, 80, 80, 84, 84, 88, 88, 94, 94, 100, 100, 102, 102, 117, 117, 123, 123, 129, 129, 136, 136, 140, 140, "…", 478, 478, 485, 485, 511, 511, 530, 530, 552, 552]}, "(0, ζ, 0)": {"ζ = 0": [0, 0, 0, 39, 46, 50, 56, 67, 73, 73, 73, 77, 86, 86, 87, 99, 100, "…", 530, 533, 534, 536, 546], "ζ = 1/4*": [14, 20, 23, 43, 45, 49, 58, 65, 72, 74, 82, 85, 87, 88, 91, "…", 529, 534, 537, 537, 545], "ζ = 1/2": [21, 21, 33, 33, 51, 51, 70, 70, 72, 72, 88, 88, 90, 90, 92, 92, 100, 100, 110, 110, 116, 116, 121, 121, 125, 125, 139, 139, 145, 145, "…", 472, 472, 524, 524, 530, 530, 536, 536, 542, 542]}, "(0, 0, ζ)": {"ζ = 0": [0, 0, 0, 39, 47, 47, 56, 67, 70, 73, 74, 77, 86, 86, 90, 99, 100, "…", 530, 531, 534, 536, 547], "ζ = 1/4*": [18, 21, 35, 43, 44, 48, 53, 66, 66, 70, 70, 78, 80, 89, 94, "…", 528, 531, 531, 541, 547], "ζ = 1/2": [33, 33, 39, 39, 49, 49, 62, 62, 64, 64, 71, 71, 85, 85, 96, 96, 103, 103, 116, 116, 118, 118, 119, 119, 127, 127, 135, 135, 147, 147, "…", 495, 495, 514, 514, 528, 528, 530, 530, 545, 545]}}, "density_of_states": {"bin_width_cm-1": 40, "percent_of_modes": [2, 8, 11, 10, 11, 10, 11, 6, 8, 7, 1, 7, 4, 5, 0]}, "mean_frequency_cm-1": 251, "mean_frequency_by_element_cm-1": {"Na": 208, "Sr": 136, "Fe": 284, "F": 273}, "debye_temperature_of_the_mean_frequency_K": 482, "widest_gap_cm-1": 44, "branch_groups": [{"branches": 64, "range_cm-1": [0, 261], "kinetic_energy_percent": {"F": 56, "Sr": 18, "Na": 17}}, {"branches": 20, "range_cm-1": [268, 365], "kinetic_energy_percent": {"F": 81}}, {"branches": 8, "range_cm-1": [374, 406], "kinetic_energy_percent": {"F": 94}}, {"branches": 16, "range_cm-1": [450, 569], "kinetic_energy_percent": {"F": 75, "Fe": 24}}], "zero_point_energy_meV_per_atom": 46.8, "vibrational_free_energy_meV_per_atom": {"50 K": 46, "100 K": 44, "200 K": 30, "298 K": 6, "600 K": -104, "1000 K": -309}, "vibrational_entropy_J_per_K_mol_atoms": {"50 K": 2.6, "100 K": 8.1, "200 K": 18.5, "298 K": 26.6, "600 K": 42.7, "1000 K": 55.1}, "isochoric_heat_capacity_J_per_K_mol_atoms": {"50 K": 4.9, "100 K": 11.3, "200 K": 18.7, "298 K": 21.6, "600 K": 24.0, "1000 K": 24.6}, "isochoric_specific_heat_at_298_K_J_per_g_K": 0.692, "mean_on_site_force_constant_N_per_m": {"Na": 65, "Sr": 124, "Fe": 353, "F": 105}, "rms_displacement_along_one_axis_at_298_K_Å": {"Na": 0.123, "Sr": 0.109, "Fe": 0.105, "F": 0.148}, "rms_displacement_along_one_axis_at_0_K_Å": {"Na": 0.065, "Sr": 0.044, "Fe": 0.044, "F": 0.07}, "rms_displacement_by_axis_at_298_K_Å": {"Na": {"a": 0.12, "b": 0.127, "c": 0.121}, "Sr": {"a": 0.097, "b": 0.123, "c": 0.105}, "Fe": {"a": 0.106, "b": 0.106, "c": 0.102}, "F": {"a": 0.15, "b": 0.151, "c": 0.145}}}, "structure": {"cell": {"a": 5.409, "b": 9.281, "c": 10.318}, "sites": [["Na", "4a", 0.0429, 0.1475, 0.0865], ["Sr", "4a", 0.005, 0.6863, 0.8206], ["Fe", "4a", 0.0424, 0.5016, 0.1249], ["F", "4a", 0.1415, 0.995, 0.5349], ["F", "4a", 0.1474, 0.8378, 0.3146], ["F", "4a", 0.2055, 0.1218, 0.2946], ["F", "4a", 0.2055, 0.6449, 0.5865], ["F", "4a", 0.2226, 0.6602, 0.0433], ["F", "4a", 0.2319, 0.5283, 0.2833]], "relaxed_in": "r²SCAN+U (U = 2.5 eV on Fe)", "starting_structure": "a measured one from the Crystallography Open Database"}, "ground_state": {"method": "r²SCAN+U", "program": "dft", "energy_above_hull_meV_per_atom": 1, "magnetic_order": "ferromagnetic", "kind_of_order_is_decided_in_this_method": false}, "notes_on_the_results": {"notes": ["The zone's boundary is listed only where a wave doubles the cell. The softest mode there has 59% of its kinetic energy on F, 21% on Sr and 15% on Fe. F moves furthest.", "The forces are those of its calculated ferromagnetic order at 0 K.", "The remaining notes are on the crystal's structure and ground state.", "The magnetic order is undecided, since the lowest states are too close to rank with confidence.", "The gap depends on the order: in r²SCAN+U and on the same k-points, another state, with opposed spins and no net moment, has a gap that is 0.06 eV wider."]}, "run_times": {"this_property": ["r²SCAN+U single point, 246 runs (spin-polarised): from 20 s (36 atoms, 32 k-points) to 4.1 min (72 atoms, 16 k-points) on 16 vCPUs, summing to 5.1 h.", "PBEsol+U single point (36 atoms, 24 k-points, spin-polarised): 53 s on 4 vCPUs (Intel Xeon).", "PBEsol+U single point (36 atoms, 72 k-points, spin-polarised): 19 s on 16 vCPUs (AMD EPYC).", "PBEsol+U relaxation (36 atoms, 24 k-points, spin-polarised, 6 steps): 18 s on 16 vCPUs (AMD EPYC).", "PBEsol+U single point with band energies, 2 runs (36 atoms, 72 k-points, spin-polarised): 45 s (bands at 11 k-points) and 49 s (bands at 59 k-points) on 16 vCPUs.", "PBEsol+U DFPT permittivity and Born charges with their ground state (36 atoms, 24 k-points, further k-points of its own for the field's response, spin-polarised): 43 s on 16 vCPUs (AMD EPYC).", "phonopy, phonon spectrum and thermal properties from given force constants (36 atoms): 6 s on 4 vCPUs (AMD EPYC).", "phonopy, phonon density of states from given force constants (36 atoms): 3 s on 4 vCPUs (AMD EPYC).", "phonopy, phonon dispersion from given force constants (36 atoms): 2 s on 4 vCPUs (AMD EPYC).", "Together these used 82 vCPU-hours."]}}